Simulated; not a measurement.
{"fragment": "CCHCHC", "formula": "C4H2", "covered_by": "O*, 18 in the cell, or 16.9 a nm²", "face": "Rh(211)", "about": "Part of a network of reactions for the thermal atomic layer deposition of Rh on itself. The slab was cut from the crystal at rev-vdW-DF2's lattice (a = 3.811 Å), and is 8.4 Å thick, with its lowest 50% of atoms held. It has (111) terraces three atoms wide, between (100) steps. In rev-vdW-DF2's tests of this slab with Cl, CO and an adatom, a finer k-mesh than the energies' moved an energy of adsorption by up to 0.02 eV (1.3%), a wider cell (where the site was the same) by 0.006 eV (0.4%), and more held layers by 0.03 eV (1.7%), where the percentages are of those energies' mean size. The clean slab has no moment in rev-vdW-DF2, but r²SCAN+rVV10 has a magnetic state that is 2 meV an atom lower, which isn't used.", "method": "Plane-wave PAW DFT in our DFT code. rev-vdW-DF2 made the structures and vibrations, from starts that learned potentials proposed, and r²SCAN+rVV10, optB88-vdW and RPBE are single points on those structures. optB88-vdW is close kin to rev-vdW-DF2, so their agreement shows little. RPBE has no dispersion, so it binds large fragments too weakly, to the slab and to each other. A star marks what is adsorbed. Energies are electronic, with no zero-point energy unless they say so. PET-MAD ran with D3 dispersion. The slab is Rh72, with its lowest 36 atoms held, in a cell of 1.07 nm² by 25 Å, with a dipole correction. Its k-mesh is 2×2 shifted for structures and 3×3 for energies, which are extrapolated from a Gaussian smearing of 0.2 eV. Each energy had a search for lower electronic states. rev-vdW-DF2's also tested for a magnet, and the other methods have spin only where it found one. In a bond or a structure the slab's atoms are marked (s) and the layer's (l), and z is from the slab's highest atom under the layer alone. Atoms count as bonded within 1.22 times the sum of their covalent radii plus 0.1 Å, and hollows of different stacking aren't told apart. Wavenumbers are with the slab held still, so by the reduced mass the stretch of a bond to one of its atoms is too low, by up to about half where that atom is much the lighter. The layer is held still too, so the stretch of a heavy atom's bond to one of its light atoms can be several times too low. The layer's copies are spectators, and whatever the equation names is added to them. Every structure has that same count, which stay whole on the slab but are arranged anew, and its energy is taken against the layer alone, as its own search arranged it, which needn't be the lowest way. What is added can squeeze the spectators into the rest of a small cell, which can cost more than on a wide face at this coverage. Only a metal atom that is added, bare or in a complex, may bond to spectators, and not if one of its ligands is their like. Any other bond to one counts as another species, and so as another step. Whether such a layer would form, or last at a process's temperature, isn't tested here.", "the_layer_alone_in_rev-vdW-DF2": {"copies_by_their_bonds": {"O to 4 Rh": 6, "O to 3 Rh": 6, "O to 2 Rh": 6}, "copies_under_a_slab_atom": 5, "it_rebuilds_the_face": "It moves atoms of the slab by up to about 1.6 Å."}, "known_errors": ["Against 9 binding energies of H, O and small molecules on Ru, Rh and Ir, derived from measurements, the mean absolute error was 0.33 eV (29% of the mean size) in rev-vdW-DF2, 0.49 (43%) in r²SCAN+rVV10, 0.33 (29%) in optB88-vdW and 0.29 (25%) in RPBE. In rev-vdW-DF2, all of them were too strong. RPBE's error is mostly that of NH₃ and two alkanes, which it binds too weakly or not at all. In rev-vdW-DF2, 7 differences between them of over 0.2 eV (0.61 on average) were 25% off, and 100% had the right sign. So rev-vdW-DF2 missed our pass mark (0.2 eV and 25%, with differences under 50% off and 85% right in sign). Trends between faces are barely tested. No measured case had a halogen, a precursor or a large ligand, or was on Mo or a compound.", "That check is of clean faces. Among spectators only two values were checked, water's binding among O on Ru and CO's barrier to burning among O on Rh (with 0.44 of a layer, against the measured 0.5), and the mean absolute error was 0.18 eV (20% of the mean size) in rev-vdW-DF2, 0.33 (37%) in r²SCAN+rVV10, 0.18 (21%) in optB88-vdW and 0.27 (30%) in RPBE. These are too few for a pass.", "A lower arrangement may exist. A fragment that is no step's reactant has seldom had such a start.", "Of 161 random states and tops on covered faces, a search twice as long from another seed found one lower by over 0.1 eV for 29 (18%), by 1.12 eV at most, and only a higher one for 25. It found one for 1 of the 2 that had none.", "In 14 random cases with no spin in the narrower cells, VASP's r²SCAN+rVV10 gave the saddles' heights over their two ends within 0.008 eV of this program's on average (1.0% of their mean size), and 0.04 eV at worst."], "search": "The learned potential PET-MAD relaxed 124 starts, and then 64 changes to the lowest. Some were set aside, as two spectators came within bonding distance (49 starts); it bonded to a spectator (32 starts); one of the slab's atoms left its site (15 starts); a spectator rose out of contact with the slab (2 starts); it broke up (1 start). Another learned potential relaxed the lowest again. DFT relaxed 2 of the proposed structures.", "reaction": "4 CH4(g) → CCHCHC* + 7 H2(g)", "its_energy_eV": {"covered": {"rev-vdW-DF2": 5.81, "r²SCAN+rVV10": 5.96, "optB88-vdW": 5.81, "RPBE": 7.87, "range": "2.06 eV, 32% of their mean size (0.15 eV without RPBE)", "signs": "agree"}, "clean": {"rev-vdW-DF2": 3.69, "r²SCAN+rVV10": 4.01, "optB88-vdW": 3.9, "RPBE": 5.28}}, "rise_from_the_clean_face_eV": {"rev-vdW-DF2": 2.12, "r²SCAN+rVV10": 1.96, "optB88-vdW": 1.91, "RPBE": 2.59, "range": "0.68 eV, 32% of their mean size (0.21 eV without RPBE)", "signs": "agree"}, "in_rev-vdW-DF2": {"bonded": "C to 3 Rh (×2); C to 1 Rh (×2)", "bonded_on_the_clean_face": "C to 3 Rh (×2); C to 1 Rh (×2)", "bonds_to_the_slab_Å": {"C1–Rh(s)": [1.96, 1.99, 1.99], "C2–Rh(s)": [2.24], "C4–Rh(s)": [2.27], "C6–Rh(s)": [1.98, 1.98, 1.99]}, "own_bonds_Å": {"C1–C2": 1.45, "C2–H3": 1.09, "C2–C4": 1.42, "C4–H5": 1.09, "C4–C6": 1.45}, "bader_charge_e": -0.41, "bader_charges_e": {"C1": -0.31, "C2": -0.05, "H3": 0.13, "C4": -0.03, "H5": 0.14, "C6": -0.28}, "work_function_eV": {"the_layer_alone": 6.99, "with_it": 6.77}, "wavenumbers_cm-1": "277 318 393 430 478 491 543 621 751 821 898 1055 1091 1130 1292 1298 3055 3070", "to_the_nearest_spectators_Å": ["C2–O(l) 2.65", "C4–O(l) 2.72", "C6–O(l) 2.77"], "structure_Å": "C1 0.00 0.00 -1.48; C2 0.25 -0.60 -0.18; H3 -0.10 -0.15 0.76; C4 1.36 -1.49 -0.22; H5 1.89 -1.82 0.68; C6 1.96 -1.52 -1.54; Rh(s) -1.33 0.61 -2.82; Rh(s) 0.80 -0.95 -3.04; Rh(s) 1.08 1.51 -2.11; Rh(s) -0.58 -2.67 -0.22; Rh(s) 2.78 -2.66 -2.93; Rh(s) 3.27 -0.08 -1.96; O(l) -1.71 -1.83 1.10; O(l) 0.49 -3.76 0.98; O(l) 3.98 -3.41 -1.55"}, "doubts": ["Some of these results are doubtful; see the notes after them."], "notes_on_the_results": {"doubts": ["CCHCHC*, with the layer, moves an atom of the slab by about 1.51 Å, so it doesn't simply lie on the face as that was cut.", "In rev-vdW-DF2 1 of 2 starts of CCHCHC* didn't stay as they were. The lowest of those moved an atom of the surface by 2.2 Å, 0.73 eV below the given state, which may be short-lived.", "The layer itself may not last. In rev-vdW-DF2 a structure of it in which one of the slab's atoms left its site lay 0.18 eV lower, and was set aside."]}, "run_times": ["a search for a fragment's layers with the learned potential PET-MAD (97 atoms): 5,657 s on 16 vCPUs (AMD EPYC).", "anneals by molecular dynamics, and relaxations with a learned potential, and not DFT (90 atoms): 47 s on one shared H100.", "relaxations with a learned potential, and not DFT, 2 runs (90 to 96 atoms): 2 s each on one shared H100.", "rev-vdW-DF2 relaxation of a slab in our DFT code, 7 runs (90 to 96 atoms): 143 to 613 s each on 16 vCPUs (AMD EPYC, Intel Xeon).", "rev-vdW-DF2 single point on a slab in our DFT code, with a search for lower electronic states, 3 runs (90 to 96 atoms): 31 to 654 s each on 16 vCPUs (AMD EPYC, Intel Xeon).", "a search for a fragment's poses with the learned potential PET-MAD (78 atoms): 476 s on 16 vCPUs (AMD EPYC).", "a search for a fragment's poses among spectators with the learned potential PET-MAD (96 atoms): 933 s on 16 vCPUs (AMD EPYC).", "r²SCAN+rVV10 single point on a slab in our DFT code, with a search for lower electronic states, 2 runs (90 to 96 atoms): 313 to 362 s each on 16 vCPUs (AMD EPYC).", "optB88-vdW single point on a slab in our DFT code, with a search for lower electronic states, 2 runs (90 to 96 atoms): 59 to 74 s each on 16 vCPUs (AMD EPYC).", "RPBE single point on a slab in our DFT code, with a search for lower electronic states, 2 runs (90 to 96 atoms): 51 to 61 s each on 16 vCPUs (AMD EPYC).", "rev-vdW-DF2 force constants of an adsorbate by finite differences in our DFT code (96 atoms): 688 s on 16 vCPUs (AMD EPYC)."]}